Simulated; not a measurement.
{"formula": "HfTi2Pd4Sb4", "space_group": "I-42m", "property": "Seebeck coefficient against doping and temperature", "of": {"carriers": "electrons"}, "method": {"name": "Boltzmann equation at a constant relaxation time, on r²SCAN's bands with spin–orbit coupling", "program": "The DFT code and BoltzTraP2 26.3.1", "known_error": "In our tests on 18 doped crystals with gaps under 1 eV in r²SCAN, it missed 76 measured coefficients by 24 μV/K in the median, and nine in ten by under 100."}, "notes": ["BoltzTraP2 interpolated the bands from 174 k-points that symmetry leaves distinct, and misses further points near the edges by about 1 meV.", "Each mass is that of one parabolic band with as many electrons and the same conductivity or Seebeck coefficient. Those are of the electrons alone, and count the undoped crystal's own among them.", "The values without an axis are for grains of all orientations side by side.", "While one sign of carrier conducts, the coefficient depends on how the relaxation time changes with energy, and not on its length. The second set of values has scattering in proportion to the density of states, which in doped crystals missed measurements by more, nearly always falling short, and sometimes had the wrong sign.", "Doping only moves the Fermi level in the static crystal's bands, which is crude at 10²¹ per cm³. Phonon drag and polarons are left out, and whether the crystal can be so doped or so heated isn't calculated."], "caution": "Some of these results are doubtful; see the notes after them.", "structure": {"cell": {"a": 6.233, "c": 12.271}, "sites": [["Hf", "2a", 0, 0, 0], ["Ti", "4d", 0, 0.5, 0.25], ["Pd", "8i", 0.2405, 0.2405, 0.1317], ["Sb", "4c", 0, 0.5, 0], ["Sb", "4e", 0, 0, 0.2608]], "relaxed_in": "r²SCAN", "starting_structure": "a calculated one from the Open Quantum Materials Database"}, "values": {"net_doping_per_cm3": [1e+18, 1e+19, 1e+20, 1e+21], "seebeck_coefficient_microvolt_per_K": {"300 K": [-626, -429, -240, -94], "600 K": [-597, -529, -335, -153], "900 K": [26, -282, -377, -192]}, "seebeck_coefficient_with_scattering_by_density_of_states_microvolt_per_K": {"300 K": [-558, -361, -178, -56], "600 K": [-526, -459, -267, -96], "900 K": [26, -242, -311, -130]}, "seebeck_coefficient_by_axis_microvolt_per_K": {"a": {"300 K": [-647, -450, -261, -106], "600 K": [-560, -550, -355, -166], "900 K": [111, -224, -392, -206]}, "c": {"300 K": [-614, -416, -226, -82], "600 K": [-631, -512, -317, -139], "900 K": [-96, -349, -362, -176]}}, "conductivity_over_relaxation_time_1e18_per_ohm_m_s": {"300 K": [0.017, 0.17, 1.7, 19], "600 K": [0.02, 0.17, 1.7, 17], "900 K": [0.21, 0.25, 1.5, 14]}, "conductivity_over_relaxation_time_by_axis_1e18_per_ohm_m_s": {"a": {"300 K": [0.0097, 0.097, 1.0, 14], "600 K": [0.014, 0.12, 1.2, 13], "900 K": [0.19, 0.21, 1.2, 11]}, "c": {"300 K": [0.032, 0.32, 3.1, 29], "600 K": [0.032, 0.28, 2.8, 25], "900 K": [0.26, 0.35, 2.3, 20]}}, "undoped_seebeck_coefficient_microvolt_per_K": {"600 K": 103, "900 K": 69}, "undoped_seebeck_coefficient_with_scattering_by_density_of_states_microvolt_per_K": {"600 K": 123, "900 K": 63}, "undoped_seebeck_coefficient_by_axis_microvolt_per_K": {"a": {"600 K": 258, "900 K": 152}, "c": {"600 K": -116, "900 K": -55}}, "undoped_conductivity_over_relaxation_time_1e18_per_ohm_m_s": {"600 K": 0.011, "900 K": 0.21}, "undoped_conductivity_over_relaxation_time_by_axis_1e18_per_ohm_m_s": {"a": {"600 K": 0.0093, "900 K": 0.19}, "c": {"600 K": 0.013, "900 K": 0.26}}, "undoped_carriers_of_each_sign_per_cm3": {"600 K": 2.7e+17, "900 K": 6.2e+18}, "fermi_level_above_the_conduction_band_bottom_eV": {"300 K": [-0.12, -0.06, 0.01, 0.13], "600 K": [-0.29, -0.18, -0.05, 0.1], "900 K": [-0.36, -0.31, -0.15, 0.06]}, "conductivity_mass_in_electron_masses": {"300 K": [1.7, 1.7, 1.6, 1.5], "600 K": [1.6, 1.6, 1.6, 1.6], "900 K": [1.8, 1.8, 1.9, 2.0]}, "seebeck_mass_in_electron_masses": {"300 K": [2.8, 2.8, 2.9, 3.3], "600 K": [3.1, 3.1, 3.1, 3.1], "900 K": [3.0, 3.0, 3.0, 3.0]}, "highest_power_factor_over_relaxation_time_1e10_W_per_m_K2_s": {"300 K": 16, "600 K": 40, "900 K": 52}, "doping_at_that_power_factor_per_cm3": {"300 K": 9e+20, "600 K": 1e+21, "900 K": 1e+21}, "seebeck_coefficient_at_that_power_factor_microvolt_per_K": {"300 K": -102, "600 K": -153, "900 K": -192}, "gap_of_these_bands_eV": 0.72}, "ground_state": {"method": "r²SCAN", "program": "dft", "energy_above_hull_meV_per_atom": 5, "magnetic_order": "none"}, "notes_on_the_results": {"notes": ["The undoped crystal's own electrons and holes change the coefficient by 10 μV/K or more up to 10¹⁸ per cm³ at 600 K and up to 10¹⁹ at 900 K, and the second set's often at heavier doping and lower temperature too. Those values, of which some even have their sign reversed, hang on the gap, and on giving electrons and holes the same relaxation time.", "The bands have a gap of 0.72 eV, against a gap of 0.77 eV without spin–orbit coupling.", "Within 0.3 eV of their bottom, the conduction bands have minima at the zone-boundary point k = (0, 0, 1) (one valley), at the zone-boundary point k = (0, 0, 1) (one valley, 0.06 eV higher) and at the zone-boundary point k = (0, 0, 1) (one valley, shared by 2 bands, 0.09 eV higher). Here k is in the reciprocal axes of the conventional cell. Valleys with a barrier of under 15 meV between them count as one.", "The undoped values hang on the gap, and the coefficient above all on the assumption that electrons and holes have the same relaxation time. At 300 K the gap is too wide for the sums to give them.", "The highest power factor is sought among the dopings of 10¹⁷ to 10²¹ per cm³ that give the coefficient the carriers' own sign, and leave the Fermi level within 0.5 eV of the gap. At 600 and 900 K it is still rising at one of those limits.", "The remaining notes are on the crystal's structure and ground state.", "Without spin–orbit coupling, a narrow gap in r²SCAN of a compound of Sb, Te, Hg or Tl can be too wide as well as too narrow."]}, "run_times": {"this_property": ["r²SCAN+SOC single point with band energies, 3 runs (11 atoms, 75 k-points): from 12 s (bands at 22 k-points) to 95 s (bands at 96 k-points) on 16 vCPUs, summing to 2.3 min.", "BoltzTraP2, band interpolation and Boltzmann transport (11 atoms, 28 bands, 174 irreducible k-points): 12 s on 4 vCPUs (AMD EPYC).", "BoltzTraP2, band interpolation and search for valleys (11 atoms, 28 bands, 174 irreducible k-points): 4 s on 4 vCPUs (AMD EPYC).", "Together these used 38 vCPU-minutes."]}}